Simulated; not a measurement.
{"formula": "La8Ag2Zn", "space_group": "C2/m", "property": "optical response and colour of a metal", "method": {"name": "r²SCAN", "program": "dft", "known_error": "In our tests on 21 metals, its reflectance near 633 nm missed the measured one by 4 percentage points in the median, but by 19 to 28 in copper, TiN and AuAl₂, and in an earlier test by 38 in VN."}, "notes": ["The spectrum is that of independent particles, without local fields or spin–orbit coupling. The free electrons' damping isn't calculated, but taken as 0.1 eV. The transitions between bands are smeared by 0.1 eV, and their lifetimes, which would smooth peaks and dips, are left out.", "A reflectance is a flat surface's at normal incidence, and the colour is that of its mirror reflection in daylight. They and ε are means over polarisations. The film is free-standing and has that mean ε, and the sunlight is AM1.5G. The sphere is far smaller than the wavelength, and a value for a range is a mean over photon energy.", "r²SCAN misplaces the f levels of La, so the transitions from or to them are unreliable.", "The lowest plasmon is taken as the first energy at which ε₁ rises through zero with an ε₂ under 2, or under 5 if that zero is sharp. The strongest peak of energy loss can lie far higher. Over 8 eV ε₁ often grazes zero, so the plasmon can be many eV wide, and another zero could have counted. Its energy hasn't been tested against measurement."], "structure": {"cell": {"a": 19.068, "b": 5.374, "c": 7.195, "beta": 109.46}, "sites": [["La", "4i", 0.0872, 0, 0.4676], ["La", "4i", 0.1694, 0, 1.0052], ["La", "4i", 0.302, 0, 0.6744], ["La", "4i", 0.4808, 0, 0.2187], ["Ag", "4i", 0.3289, 0, 0.2722], ["Zn", "2a", 0, 0, 0]], "relaxed_in": "r²SCAN", "starting_structure": "a calculated one from the Alexandria database"}, "values": {"unscreened_plasma_energy_of_free_electrons_eV": 2.56, "least_unscreened_plasma_energy_over_polarisations_eV": 2.47, "polarisation_of_plasmon_and_onset": "none, as they are those of the mean ε", "lowest_plasmon_eV": 10.9, "interband_onset_eV": null, "reflectance_percent": {"450 nm": 64, "550 nm": 68, "633 nm": 69, "650 nm": 68}, "permittivity_at_633_nm": {"ε1": -13, "ε2": 22}, "interband_ε2": {"0.5 eV": 92, "0.75 eV": 62, "1 eV": 48, "1.25 eV": 40, "1.5 eV": 32, "2 eV": 21, "3 eV": 7.9, "5 eV": 3.7}, "plasmonic_quality_−ε1/ε2_at_633_nm": 0.6, "colour_CIELAB": {"L*": 86, "a*": -1, "b*": 3, "C*": 3}, "sunlight_absorbed_by_an_opaque_piece_percent": 32, "daylight_through_a_10_nm_film_percent": 23, "width_of_hyperbolic_range_eV": 0.0, "absorption_of_a_small_sphere_in_water_um2_per_um3": {"400 to 700 nm": 19, "700 to 1350 nm": 3.9}, "mean_interband_ε2_from_800_to_2500_nm": 52}, "ground_state": {"method": "r²SCAN", "program": "dft", "energy_above_hull_meV_per_atom": 10, "magnetic_order": "none"}, "notes_on_the_results": {"notes": ["The free electrons' plasma energy is 2.56 eV (2.7 nearly perpendicular to the ab plane, 2.5 along b and 2.5 at 6° from a). With the transitions between bands, the lowest plasmon lies at 10.90 eV, where the mean ε₁ rises through zero and ε₂, with the free electrons' part, is 0.61.", "The mean ε₂ of the transitions between bands is already over 1 at 0.3 eV, the lowest energy that is looked at, so no onset is given. A clear window, in which it stays under 1 just above the plasmon, is looked for only where the plasmon lies under 5 eV.", "At 633 nm, depending on the polarisation, the reflectance runs from 67 to 70%, a contrast of 3 points.", "The absorption of a small sphere of it in water has no strong, clear peak between 0.5 and 5 eV, but rises to 132 μm² per μm³ by 5 eV. The sphere's plasmon needs ε₁ near −3.5 and a small ε₂."]}, "run_times": {"this_property": ["r²SCAN single point with independent-particle optics (11 atoms, 200 k-points, 100-point k-mesh for the optics, 261 bands, k·p interpolation between the k-points): 72 s on 16 vCPUs (AMD EPYC)."]}}